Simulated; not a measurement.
{"formula": "Sc2Pd3Al9", "space_group": "C2/c", "property": "plasma frequency and Fermi velocity", "method": {"name": "r²SCAN", "program": "The DFT code and BoltzTraP2 26.3.1", "known_error": "In our tests on 28 metals, its plasma frequencies missed the measured ones by 13% in the median and were mostly too high, most of all in the magnets Fe and FeSn, at 1.7 and 2.6 times the measured."}, "notes": ["BoltzTraP2 interpolated the bands from 2557 irreducible k-points. The sums over the Fermi surface are at 300 K, without spin–orbit coupling. The plasma frequency is Drude's, unscreened. All electrons are taken to have one mean free path λ, which isn't calculated. Correlations that make electrons heavier are left out.", "These are the figures of the magnetic order that is given, and can change much with that order."], "caution": "The crystal's structure or ground state is in some doubt; see the notes after the results.", "structure": {"cell": {"a": 13.074, "b": 7.521, "c": 10.195, "beta": 115.21}, "sites": [["Sc", "8f", 0.1691, 0.0838, 0.25], ["Pd", "4c", 0.25, 0.25, 0], ["Pd", "8f", 0.086, 0.2417, 0.5004], ["Al", "4e", 0, 0.3679, 0.25], ["Al", "8f", 0.0574, 0.08, 0.9213], ["Al", "8f", 0.1053, 0.3133, 0.7482], ["Al", "8f", 0.106, 0.4141, 0.0646], ["Al", "8f", 0.2256, 0.4152, 0.4238]], "relaxed_in": "r²SCAN", "starting_structure": "a calculated one from the Alexandria database"}, "values": {"plasma_frequency_eV": 1.69, "rms_fermi_velocity_1e5_m_per_s": 2.36, "resistivity_times_mean_free_path_1e-16_ohm_m2": 44.4, "lowest_plasma_frequency_eV": 1.56, "highest_plasma_frequency_eV": 1.86, "resistivity_times_mean_free_path_along_best_axis_1e-16_ohm_m2": 37.1, "resistivity_times_mean_free_path_along_worst_axis_1e-16_ohm_m2": 53.0, "spin_polarisation_of_current_percent": 42}, "ground_state": {"method": "r²SCAN", "program": "dft", "energy_above_hull_meV_per_atom": 13, "magnetic_order": "ferromagnetic"}, "notes_on_the_results": {"notes": ["The plasma frequency is 1.86 eV at 10° from c, 1.65 at 10° from the normal to the bc plane and 1.56 along b, with a root mean square of 1.69.", "The resistivity times λ is 37.1 × 10⁻¹⁶ Ω m² at 10° from c, 46.1 at 10° from the normal to the bc plane and 53.0 along b, with a harmonic mean of 44.4.", "The mean plasma frequency is 1.43 eV for the majority spin and 0.91 eV for the minority spin, which add in squares. In these sums the two spins have 0.24 and 0.08 states per eV and atom, with root-mean-square velocities of 2.28 and 2.58 × 10⁵ m/s. With one relaxation time, the current's spin polarisation is 42%, in favour of the majority spin.", "The remaining notes are on the crystal's structure and ground state.", "DFT often gives a metal weak moments that the real one lacks, so this one's may not be real."]}, "run_times": {"this_property": ["r²SCAN single point with band energies, 17 runs (28 atoms, 200 k-points, spin-polarised): from 45 s (bands at 55 k-points) to 2.1 min (bands at 320 k-points) on 16 vCPUs (AMD EPYC), summing to 27 min.", "BoltzTraP2, band interpolation and Boltzmann transport, 5 runs (28 atoms, 17 bands): from 4 s (55 irreducible k-points) to 32 s (2,557 irreducible k-points) on 4 vCPUs (AMD EPYC), summing to 51 s.", "Together these used 7.4 vCPU-hours."]}}